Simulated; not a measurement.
{"formula": "GaAs", "space_group": "P4_2/mnm", "property": "band gap under pressure", "method": {"name": "r²SCAN+rVV10, from cells of slightly less and more volume with the shape and atoms relaxed, at 0 K", "program": "dft", "known_error": "In our tests of r²SCAN on nine mostly stiff crystals without moments, the gap's dE/d ln V was on average 1.0 eV from the measured one and its dE/dP 7 meV per GPa, though a soft crystal's error per GPa can be many times that."}, "caution": "Some of these results are doubtful; see the notes after them.", "structure": {"cell": {"a": 6.891, "c": 3.998}, "sites": [["Ga", "4f", 0.1755, 0.1755, 0], ["As", "4g", 0.1832, 0.8168, 0]], "relaxed_in": "r²SCAN+rVV10", "starting_structure": "a calculated one from the Alexandria database"}, "values": {"gap_slope_with_pressure_meV_per_GPa": null, "gap_slope_with_log_volume_eV": null, "least_direct_gap_slope_with_log_volume_eV": -7.8, "hydrostatic_bulk_modulus_GPa": 68.4}, "measured": ["Measured on GaAs (zincblende, F-43m): bulk modulus 75.3 GPa.", "Measured on GaAs (phase not stated): bulk modulus 75.5 GPa (298 K, cubic, from single-crystal elastic constants).", "Measured on GaAs (F-43m): bulk modulus 75.5 GPa (300 K, adiabatic)."], "ground_state": {"method": "r²SCAN+rVV10", "program": "dft", "energy_above_hull_meV_per_atom": 94, "band_gap_eV": 0.98, "magnetic_order": "none"}, "notes_on_the_results": {"notes": ["With 2% less and more volume (steps of 0.02 in ln V), and the shape and atoms relaxed, the pressure changes by +1.43 and −1.31 GPa, which is a bulk modulus of 68.4 GPa. Each 1% of volume changes a by 0.37% and c by 0.26%.", "The r²SCAN+rVV10 gap changes by +20 meV when squeezed and by −43 meV when stretched. Those make no single slope, as the bottom of the conduction bands moves to another k-point when stretched. The squeezed side alone gives a dE/d ln V of −1.01 eV and the stretched side −2.14, and neither counts as a result.", "The least direct gap changes by +157 meV when squeezed and by −155 meV when stretched, so its dE/d ln V is −7.80 eV and its dE/dP is 114.1 meV per GPa.", "Its elastic constants didn't settle whether the structure is mechanically stable, and these results are for it with its symmetry kept.", "The remaining notes are on the crystal's structure and ground state.", "The crystal lies 94 meV per atom above another structure of this formula, a measured one (COD 9008845) in space group F-43m.", "At its size, the gap in r²SCAN+rVV10 is typically 20 to 40% too narrow, by our tests, and can be under half the real one."]}, "run_times": {"this_property": ["r²SCAN+rVV10 relaxation in a fixed cell, 5 runs (8 atoms, 192 k-points): from 6 s (1 step) to 12 s (3 steps) on 16 vCPUs (AMD EPYC), summing to 42 s.", "r²SCAN+rVV10 single point with band energies, 3 runs (8 atoms, bands at 36 k-points): from 8 s (48 k-points) to 11 s (128 k-points) on 4 vCPUs (AMD EPYC), summing to 30 s.", "Together these used 13 vCPU-minutes."]}}